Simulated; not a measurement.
{"formula": "RbPb2NpI8", "space_group": "P2/m", "property": "Mössbauer parameters", "of": {"nucleus": "237Np"}, "method": {"name": "r²SCAN", "program": "dft", "known_error": "In our tests its isomer shifts missed 6 measured ones by 6 mm/s on average, of a range of 92."}, "notes": ["The parameters are for atoms at rest. They are calculated with harder PAW data than usual. Velocities are for the γ ray of 59.54 keV. They are calculated without the U, on the structure and in the magnetic order that r²SCAN+U gave. The coupling is eQVzz, for the ground level's tabulated quadrupole moment Q of +3886 mb (Stone, IAEA, INDC(NDS)-0833, 2021).", "The isomer shift is against NpAl₂, from the density at the nucleus by a straight line that is fitted to the measured shifts of 6 sites. So few sites, of which only one is in a metal, make the known error itself unsure. The one of Np(VI) was missed by 16 mm/s when it was left out of the fit. We haven't compared this nucleus's calculated couplings with measured ones.", "Spin–orbit coupling is left out, which can move the gradients at and beside Pb, Np and I. In our tests it moved some heavy elements' by next to nothing, and Bi's in Bi₂Se₃ by over half.", "The gradients are those of the magnetic state, whose order, uneven filling of the orbitals or slight distortion can give a site a gradient or an asymmetry that the structure's symmetry forbids.", "The remaining notes are on the crystal's structure and ground state.", "The ground state's moments on neptunium are the spins alone, without the orbital moments that spin–orbit coupling brings. The real moments on neptunium, and their order, may be quite different, or they may vanish.", "With spin–orbit coupling a gap in r²SCAN+U is usually too narrow, so it needn't be nearer the real one than the gap without.", "r²SCAN+U can choose the wrong magnetic order, or give one to a crystal that really has none."], "caution": "The crystal's structure or ground state is in some doubt; see the notes after the results.", "structure": {"cell": {"a": 7.462, "b": 9.801, "c": 7.838, "beta": 90.87}, "sites": [["Rb", "1a", 0, 0, 0], ["Pb", "2l", 0.5, 0.2482, 0.5], ["Np", "1b", 0, 0.5, 0], ["I", "2m", 0.2643, 0, 0.6252], ["I", "2n", 0.2406, 0.5, 0.6679], ["I", "4o", 0.2577, 0.2793, 0.154]], "relaxed_in": "r²SCAN+U (U = 1 eV on Np)", "starting_structure": "a calculated one from the Alexandria database"}, "values": {"sites": {"Np": {"isomer_shift_mm_per_s": 29, "quadrupole_coupling_mm_per_s": null}}}, "ground_state": {"method": "r²SCAN+U", "program": "dft", "energy_above_hull_meV_per_atom": 56, "magnetic_order": "ferromagnetic", "kind_of_order_is_decided_in_this_method": false}, "notes_on_the_results": {"notes": ["At Np the calculation gives a quadrupole coupling eQVzz of −21.88 mm/s, from Vzz = −11.2 at 45° to its shortest bond (to I) and η = 0.32, with Vzz in 10²¹ V/m².", "No quadrupole coupling is given as a value, since the f shell may be partly filled, and this calculation can't be relied on for which of its orbitals are filled.", "No hyperfine field is given, since at Np it usually comes mostly from the 5f electrons' orbital moment, which needs spin–orbit coupling.", "The remaining notes are on the crystal's structure and ground state.", "The magnetic order is undecided, since the lowest states are too close to rank with confidence. The spins lie 7.5 Å or more apart and hardly couple, so they would be paramagnetic at all but the lowest temperatures.", "The gap depends on the order: in r²SCAN+U and on the same k-points, another state, with opposed spins and no net moment, has a gap that is 0.10 eV wider.", "The electrons with a U may settle in several states, and this is the lowest that a search found in this cell."]}, "run_times": {"this_property": ["r²SCAN single point (12 atoms, 3×3×3 k-mesh, spin-polarised): 39 s on 4 vCPUs (AMD EPYC).", "r²SCAN single point (12 atoms, 72 k-points, spin-polarised): 2.4 min on 16 vCPUs (Intel Xeon).", "r²SCAN single point with electric field gradients (12 atoms, 72 k-points, spin-polarised, 800 eV cutoff): 2.1 min on 16 vCPUs (Intel Xeon).", "Together these used 74 vCPU-minutes."]}}